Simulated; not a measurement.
{"material": "amorphous GaYO₃ on Si", "family": "amorphous insulators on silicon, germanium and other cubic channels", "design": {"channel": "Si", "host": "Ga", "guest": "Y", "share": 0.5, "nitrogen": 0}, "what": "one periodic stack of amorphous GaYO₃ and Si(001), with two interfaces", "formula": "Ga24Y24O88Si88", "method": "A stack is periodic, with two abrupt interfaces on Si(001), and has no native oxide, interlayer, hydrogen or fixed charge. The insulator has just enough extra anions to take the electrons of the faces' cut bonds. The insulator was melted and quenched between the faces by the learned potential PET-MAD, with every mass set to 25 u, under restraints that keep the channel whole, its back bonds free of anions, the anions apart and the film unpolarised. Then r²SCAN relaxed it for up to about eight steps at one k-point, with the channel's inner planes held, and lined up the two sides by the potentials at their atoms. The insulator's edges are medians over 6 cells of the glass alone, which PET-MAD quenched and r²SCAN relaxed. They are from PBE0 with 1/ε∞ of exact exchange, in one snapshot of PET-MAD's zero-point and 300 K vibrations. The channel's edges are HSE06's at r²SCAN's lattice, with the valence edge raised as spin–orbit coupling raises r²SCAN's. The code is our DFT code, but for the channel's lattice and spin–orbit shift and the glass's ε∞, which are VASP's.", "check_against_measurements": {"summary": "This method failed its check, against internal photoemission from one group on 12 channels and photoemission from seven groups on silicon. Between channels, a change in the insulator's conduction edge over the channel's valence edge was 0.68 eV off (root mean square), where 0.5 was allowed and predicting no change gives 0.70. A change of insulator was 0.69 eV off for electrons, against 0.64, and 0.87 for holes, against 0.92. Without silica, both were about twice as far off as predicting no change. Against internal photoemission, the conduction edges of insulators other than silica lay 0.5 eV too low on silicon, on average, and 0.5 eV too high on germanium. Barriers for holes were 0.7 eV too high on average, and Al₂O₃'s and HfO₂'s on silicon 0.9 to 2.3 eV too high. Nine of the alloy channels weren't compared, SiGe among them. The channel's gap, which the barrier for electrons subtracts, is unchecked, as are the density, the permittivity and the bonds.", "properties": {}}, "caveats": ["The potential feels no long-range field, and it sets where the ions near the interface end up, and so the interface's dipole. Melting eight pairs again in r²SCAN moved their mean barriers by up to 0.7 eV, and the standard errors leave that out.", "A stack has a gap if r²SCAN gives it over 0.3 eV at its one k-point. The others are averaged in, and the mean is unsound if they are the majority.", "By our own rule, a cell is partly crystallised if its cations' strongest Bragg peak is over half a perfect crystal's. Glassy ones have 0.15 to 0.4 of it, and some lie between.", "The hybrid's gaps of these glasses can miss those of real films by about 2 eV either way. Silica's is 9.9 eV against a measured 8.9 (Afanas'ev and Stesmans, 2000)."], "against_photoemission": "This very pair wasn't compared. In the check's Y₂O₃ on Si, the insulator's conduction edge over the channel's valence edge is 0.13 eV below the median of 2 series of measurements (whose values span 0.4 eV), and the barrier for holes is 0.14 eV below the median of 2 series of measurements (whose values span 0.8 eV). This design may miss by another amount.", "this_stack": {"electron_barrier_ev": 0.703, "hole_barrier_ev": 3.602, "r2scan_gap_at_one_k_point_ev": 1.135}, "mean_of_all_stacks": {"electron_barrier_ev": 1.04, "hole_barrier_ev": 3.266, "percent_with_a_gap": 90.0}, "partly_crystallised": false, "strongest_bragg_peak_of_the_cations": 0.374, "mean_atom_of_the_channel_faces": {"bonds_to_insulator_anions": 2.062, "bonds_to_insulator_cations": 0.0, "bonds_along_the_face": 0.0, "share_with_under_four_bonds": 0.0}, "largest_force_left_ev_angstrom": 0.095, "quench_ps": 13.8, "structure_from_learned_potential": {"lattice_angstrom": [[10.88, 0.0, 0.0], [0.0, 10.88, 0.0], [0.0, 0.0, 31.435]], "sites_fractional": [["Si", 0.9736, 0.9845, 0.4358], ["Si", 0.2713, 0.2682, 0.4305], ["Si", 0.0334, 0.5195, 0.4321], ["Si", 0.2375, 0.7296, 0.4335], ["Si", 0.5278, 0.0274, 0.4356], ["Si", 0.7424, 0.2334, 0.4339], ["Si", 0.4731, 0.4811, 0.4364], ["Si", 0.7655, 0.7724, 0.4354], ["Si", 0.1329, 0.378, 0.3868], ["Si", 0.3817, 0.1254, 0.3903], ["Si", 0.1265, 0.879, 0.394], ["Si", 0.3758, 0.6235, 0.3897], ["Si", 0.6278, 0.3801, 0.3942], ["Si", 0.8778, 0.1258, 0.3885], ["Si", 0.6244, 0.8769, 0.3914], ["Si", 0.8769, 0.6257, 0.3933], ["Si", 0.0025, 0.2519, 0.346], ["Si", 0.251, 0.0009, 0.3483], ["Si", 0.0013, 0.7528, 0.3484], ["Si", 0.2541, 0.5031, 0.3443], ["Si", 0.5047, 0.2539, 0.3474], ["Si", 0.7493, 0.0, 0.3462], ["Si", 0.5014, 0.751, 0.3475], ["Si", 0.7513, 0.5022, 0.3488], ["Si", 0.125, 0.125, 0.3028], ["Si", 0.375, 0.375, 0.3028], ["Si", 0.125, 0.625, 0.3028], ["Si", 0.375, 0.875, 0.3028], ["Si", 0.625, 0.125, 0.3028], ["Si", 0.875, 0.375, 0.3028], ["Si", 0.625, 0.625, 0.3028], ["Si", 0.875, 0.875, 0.3028], ["Si", 0.0, 0.0, 0.2596], ["Si", 0.25, 0.25, 0.2596], ["Si", 0.0, 0.5, 0.2596], ["Si", 0.25, 0.75, 0.2596], ["Si", 0.5, 0.0, 0.2596], ["Si", 0.75, 0.25, 0.2596], ["Si", 0.5, 0.5, 0.2596], ["Si", 0.75, 0.75, 0.2596], ["Si", 0.125, 0.375, 0.2163], ["Si", 0.375, 0.125, 0.2163], ["Si", 0.125, 0.875, 0.2163], ["Si", 0.375, 0.625, 0.2163], ["Si", 0.625, 0.375, 0.2163], ["Si", 0.875, 0.125, 0.2163], ["Si", 0.625, 0.875, 0.2163], ["Si", 0.875, 0.625, 0.2163], ["Si", 0.0, 0.25, 0.1731], ["Si", 0.25, 0.0, 0.1731], ["Si", 0.0, 0.75, 0.1731], ["Si", 0.25, 0.5, 0.1731], ["Si", 0.5, 0.25, 0.1731], ["Si", 0.75, 0.0, 0.1731], ["Si", 0.5, 0.75, 0.1731], ["Si", 0.75, 0.5, 0.1731], ["Si", 0.125, 0.125, 0.1298], ["Si", 0.375, 0.375, 0.1298], ["Si", 0.125, 0.625, 0.1298], ["Si", 0.375, 0.875, 0.1298], ["Si", 0.625, 0.125, 0.1298], ["Si", 0.875, 0.375, 0.1298], ["Si", 0.625, 0.625, 0.1298], ["Si", 0.875, 0.875, 0.1298], ["Si", 0.9968, 0.0002, 0.087], ["Si", 0.2454, 0.2532, 0.087], ["Si", 0.0022, 0.4971, 0.0856], ["Si", 0.2506, 0.7496, 0.0851], ["Si", 0.5035, 0.9975, 0.0863], ["Si", 0.7481, 0.2523, 0.0845], ["Si", 0.4987, 0.5039, 0.0854], ["Si", 0.7457, 0.7527, 0.086], ["Si", 0.1167, 0.3665, 0.0402], ["Si", 0.3751, 0.1279, 0.0466], ["Si", 0.1159, 0.8704, 0.0431], ["Si", 0.3789, 0.6314, 0.0396], ["Si", 0.6206, 0.3789, 0.0405], ["Si", 0.8691, 0.1177, 0.0428], ["Si", 0.6114, 0.8643, 0.0412], ["Si", 0.8753, 0.623, 0.0443], ["Si", 0.0111, 0.2117, 0.9962], ["Si", 0.2359, 0.0147, 0.007], ["Si", 0.9617, 0.7692, 0.9984], ["Si", 0.2652, 0.4788, 0.0028], ["Si", 0.4706, 0.2689, 0.0001], ["Si", 0.755, 0.9758, 0.0006], ["Si", 0.5209, 0.6982, 0.981], ["Si", 0.7353, 0.5241, 0.9994], ["O", 0.6875, 0.652, 0.6462], ["O", 0.985, 0.0454, 0.4824], ["O", 0.2318, 0.8709, 0.6495], ["O", 0.2598, 0.338, 0.7066], ["O", 0.1549, 0.8988, 0.8985], ["O", 0.9453, 0.7564, 0.5569], ["Ga", 0.3993, 0.2461, 0.6796], ["O", 0.0423, 0.0435, 0.6517], ["O", 0.0119, 0.71, 0.953], ["O", 0.1982, 0.0139, 0.7336], ["O", 0.6181, 0.0465, 0.8764], ["Y", 0.2124, 0.7677, 0.947], ["O", 0.1988, 0.2138, 0.47], ["O", 0.7528, 0.393, 0.6784], ["O", 0.4371, 0.7064, 0.6785], ["O", 0.5104, 0.3805, 0.6976], ["O", 0.7085, 0.3188, 0.7722], ["O", 0.6737, 0.7759, 0.8053], ["O", 0.6415, 0.1256, 0.4438], ["Y", 0.9691, 0.5437, 0.5416], ["O", 0.3082, 0.7617, 0.4764], ["Y", 0.6268, 0.6388, 0.5341], ["O", 0.6621, 0.6558, 0.9921], ["O", 0.8522, 0.7157, 0.8774], ["O", 0.3208, 0.369, 0.5438], ["O", 0.7196, 0.8237, 0.7164], ["O", 0.4814, 0.5845, 0.9483], ["O", 0.9397, 0.8153, 0.7907], ["O", 0.1048, 0.4874, 0.7488], ["Y", 0.3825, 0.9498, 0.6024], ["Ga", 0.7939, 0.8666, 0.7676], ["O", 0.4553, 0.7433, 0.5809], ["Ga", 0.9046, 0.9596, 0.6755], ["O", 0.4247, 0.867, 0.8584], ["Y", 0.4925, 0.0163, 0.9305], ["Ga", 0.7513, 0.3613, 0.8285], ["O", 0.2543, 0.3588, 0.8003], ["Ga", 0.542, 0.1124, 0.5252], ["O", 0.9089, 0.5939, 0.7012], ["O", 0.0799, 0.485, 0.8795], ["Ga", 0.6848, 0.1101, 0.6103], ["Ga", 0.5488, 0.7453, 0.6309], ["O", 0.146, 0.7676, 0.7276], ["O", 0.5477, 0.4896, 0.5742], ["Ga", 0.279, 0.9542, 0.8533], ["O", 0.9001, 0.5545, 0.61], ["Y", 0.5931, 0.3772, 0.6304], ["O", 0.0026, 0.4524, 0.4768], ["Ga", 0.2855, 0.4497, 0.7533], ["O", 0.1596, 0.5741, 0.5682], ["Y", 0.0539, 0.3638, 0.8202], ["O", 0.2316, 0.873, 0.5634], ["Ga", 0.4756, 0.4032, 0.5297], ["O", 0.7116, 0.7799, 0.5745], ["O", 0.6987, 0.0421, 0.9587], ["O", 0.4916, 0.0016, 0.4849], ["Y", 0.2926, 0.7024, 0.5408], ["O", 0.3756, 0.0715, 0.8114], ["O", 0.1402, 0.233, 0.8618], ["O", 0.6688, 0.3064, 0.875], ["O", 0.151, 0.9189, 0.8151], ["O", 0.3084, 0.9432, 0.9694], ["O", 0.3193, 0.0831, 0.8938], ["Ga", 0.8314, 0.7136, 0.6084], ["O", 0.7071, 0.0184, 0.7703], ["Ga", 0.0704, 0.6214, 0.7154], ["O", 0.3755, 0.3693, 0.4458], ["Y", 0.9912, 0.8543, 0.8589], ["Ga", 0.0801, 0.8984, 0.7609], ["O", 0.8705, 0.8771, 0.4491], ["O", 0.3805, 0.3397, 0.6274], ["O", 0.8659, 0.8791, 0.9858], ["Y", 0.4669, 0.6919, 0.8858], ["Y", 0.5607, 0.9645, 0.8181], ["O", 0.9586, 0.2242, 0.9476], ["Ga", 0.7551, 0.6662, 0.7002], ["O", 0.5663, 0.1724, 0.6465], ["O", 0.0234, 0.3637, 0.6606], ["O", 0.9331, 0.025, 0.8834], ["O", 0.59, 0.2774, 0.5222], ["Ga", 0.2703, 0.7346, 0.6813], ["O", 0.1783, 0.5966, 0.6688], ["Ga", 0.8893, 0.4694, 0.6593], ["Y", 0.5968, 0.0152, 0.6982], ["Y", 0.9657, 0.1984, 0.606], ["O", 0.7698, 0.5018, 0.5297], ["O", 0.5472, 0.9116, 0.6422], ["O", 0.1273, 0.6308, 0.4465], ["Y", 0.9169, 0.5568, 0.9102], ["O", 0.7795, 0.0626, 0.6594], ["O", 0.2728, 0.6676, 0.8914], ["Ga", 0.3542, 0.0355, 0.755], ["O", 0.7518, 0.2659, 0.5941], ["Ga", 0.742, 0.6474, 0.8386], ["O", 0.4492, 0.1392, 0.7235], ["O", 0.0152, 0.2557, 0.7549], ["Ga", 0.6507, 0.4098, 0.727], ["O", 0.3675, 0.5877, 0.7608], ["O", 0.5014, 0.5265, 0.4861], ["O", 0.1325, 0.114, 0.9852], ["Ga", 0.7631, 0.3325, 0.5357], ["O", 0.9372, 0.0228, 0.5723], ["O", 0.7674, 0.4727, 0.9513], ["Y", 0.7814, 0.1419, 0.9008], ["O", 0.3653, 0.3728, 0.9883], ["O", 0.6687, 0.0389, 0.5567], ["O", 0.9195, 0.8122, 0.6471], ["Ga", 0.0913, 0.3391, 0.7143], ["Ga", 0.195, 0.0242, 0.6754], ["O", 0.9358, 0.9792, 0.7336], ["O", 0.5171, 0.2248, 0.9529], ["O", 0.4679, 0.9049, 0.7515], ["Ga", 0.3167, 0.2386, 0.5816], ["Y", 0.0169, 0.2461, 0.4919], ["O", 0.7129, 0.7486, 0.4829], ["Y", 0.3326, 0.2459, 0.8493], ["O", 0.4114, 0.1119, 0.5633], ["O", 0.8432, 0.5025, 0.835], ["O", 0.5058, 0.8087, 0.9449], ["Y", 0.8212, 0.9096, 0.5294], ["O", 0.6646, 0.5762, 0.7393], ["O", 0.877, 0.2404, 0.8314], ["O", 0.2066, 0.5405, 0.9598], ["O", 0.3162, 0.1077, 0.6491], ["O", 0.1533, 0.2528, 0.5947], ["Y", 0.5079, 0.7057, 0.7459], ["Y", 0.2024, 0.4464, 0.6187], ["Y", 0.5606, 0.4167, 0.9177], ["Y", 0.0613, 0.8808, 0.5966], ["O", 0.9445, 0.3261, 0.5499], ["O", 0.3715, 0.4106, 0.8896], ["Y", 0.8498, 0.163, 0.7684], ["Ga", 0.2351, 0.5041, 0.9016], ["O", 0.6112, 0.57, 0.8652], ["Y", 0.1052, 0.1034, 0.9106], ["O", 0.8093, 0.2665, 0.4792]]}, "structure_after_r2scan": {"lattice_angstrom": [[10.88, 0.0, 0.0], [0.0, 10.88, 0.0], [0.0, 0.0, 31.435]], "sites_fractional": [["Si", 0.9729, 0.9831, 0.4342], ["Si", 0.2719, 0.2674, 0.4301], ["Si", 0.0338, 0.5179, 0.4308], ["Si", 0.2356, 0.728, 0.4323], ["Si", 0.5279, 0.0256, 0.4342], ["Si", 0.7416, 0.2312, 0.4333], ["Si", 0.4724, 0.4796, 0.4362], ["Si", 0.7658, 0.7701, 0.434], ["Si", 0.1336, 0.377, 0.3865], ["Si", 0.3814, 0.1245, 0.3901], ["Si", 0.126, 0.8782, 0.3936], ["Si", 0.3755, 0.6224, 0.3896], ["Si", 0.6279, 0.3801, 0.3946], ["Si", 0.8773, 0.1255, 0.388], ["Si", 0.6241, 0.8748, 0.3911], ["Si", 0.8772, 0.6239, 0.393], ["Si", 0.0025, 0.2517, 0.3457], ["Si", 0.2508, 0.0004, 0.3478], ["Si", 0.001, 0.7521, 0.348], ["Si", 0.2543, 0.5024, 0.344], ["Si", 0.5045, 0.2537, 0.3474], ["Si", 0.7484, 0.9992, 0.3458], ["Si", 0.5006, 0.7499, 0.3469], ["Si", 0.7511, 0.5014, 0.3483], ["Si", 0.125, 0.125, 0.3028], ["Si", 0.375, 0.375, 0.3028], ["Si", 0.125, 0.625, 0.3028], ["Si", 0.375, 0.875, 0.3028], ["Si", 0.625, 0.125, 0.3028], ["Si", 0.875, 0.375, 0.3028], ["Si", 0.625, 0.625, 0.3028], ["Si", 0.875, 0.875, 0.3028], ["Si", 0.0, 0.0, 0.2596], ["Si", 0.25, 0.25, 0.2596], ["Si", 0.0, 0.5, 0.2596], ["Si", 0.25, 0.75, 0.2596], ["Si", 0.5, 0.0, 0.2596], ["Si", 0.75, 0.25, 0.2596], ["Si", 0.5, 0.5, 0.2596], ["Si", 0.75, 0.75, 0.2596], ["Si", 0.125, 0.375, 0.2163], ["Si", 0.375, 0.125, 0.2163], ["Si", 0.125, 0.875, 0.2163], ["Si", 0.375, 0.625, 0.2163], ["Si", 0.625, 0.375, 0.2163], ["Si", 0.875, 0.125, 0.2163], ["Si", 0.625, 0.875, 0.2163], ["Si", 0.875, 0.625, 0.2163], ["Si", 0.0, 0.25, 0.1731], ["Si", 0.25, 0.0, 0.1731], ["Si", 0.0, 0.75, 0.1731], ["Si", 0.25, 0.5, 0.1731], ["Si", 0.5, 0.25, 0.1731], ["Si", 0.75, 0.0, 0.1731], ["Si", 0.5, 0.75, 0.1731], ["Si", 0.75, 0.5, 0.1731], ["Si", 0.125, 0.125, 0.1298], ["Si", 0.375, 0.375, 0.1298], ["Si", 0.125, 0.625, 0.1298], ["Si", 0.375, 0.875, 0.1298], ["Si", 0.625, 0.125, 0.1298], ["Si", 0.875, 0.375, 0.1298], ["Si", 0.625, 0.625, 0.1298], ["Si", 0.875, 0.875, 0.1298], ["Si", 0.9961, 0.0018, 0.0877], ["Si", 0.2449, 0.253, 0.0869], ["Si", 0.0017, 0.4969, 0.0857], ["Si", 0.2526, 0.7474, 0.085], ["Si", 0.5051, 0.9958, 0.0863], ["Si", 0.7476, 0.253, 0.0845], ["Si", 0.4981, 0.5035, 0.0849], ["Si", 0.7444, 0.7526, 0.0856], ["Si", 0.1115, 0.3626, 0.04], ["Si", 0.377, 0.1276, 0.0473], ["Si", 0.1186, 0.8727, 0.0452], ["Si", 0.3739, 0.6251, 0.0376], ["Si", 0.6206, 0.3796, 0.0397], ["Si", 0.8668, 0.1169, 0.0428], ["Si", 0.6077, 0.8608, 0.0395], ["Si", 0.8765, 0.6242, 0.0442], ["Si", 0.0079, 0.2065, 0.9959], ["Si", 0.2356, 0.0163, 0.0084], ["Si", 0.9693, 0.7744, 0.0008], ["Si", 0.2589, 0.471, 0.002], ["Si", 0.469, 0.2684, 0.0001], ["Si", 0.7568, 0.9725, 0.0018], ["Si", 0.5164, 0.6929, 0.9812], ["Si", 0.736, 0.5263, 0.9987], ["O", 0.6903, 0.6484, 0.645], ["O", 0.9875, 0.0425, 0.4811], ["O", 0.2374, 0.8656, 0.6474], ["O", 0.2651, 0.3255, 0.7086], ["O", 0.1665, 0.886, 0.896], ["O", 0.9499, 0.7543, 0.5544], ["Ga", 0.4004, 0.2399, 0.6794], ["O", 0.0476, 0.0388, 0.6492], ["O", 0.0283, 0.7193, 0.956], ["O", 0.2071, 0.0041, 0.7315], ["O", 0.6185, 0.0287, 0.8779], ["Y", 0.2316, 0.7647, 0.9468], ["O", 0.2012, 0.2134, 0.4702], ["O", 0.758, 0.3847, 0.6756], ["O", 0.4368, 0.6937, 0.68], ["O", 0.5173, 0.368, 0.6955], ["O", 0.7092, 0.2975, 0.769], ["O", 0.6851, 0.7576, 0.8078], ["O", 0.6413, 0.1235, 0.4442], ["Y", 0.97, 0.5422, 0.5388], ["O", 0.3073, 0.7614, 0.4751], ["Y", 0.629, 0.635, 0.5336], ["O", 0.6627, 0.6558, 0.9888], ["O", 0.8764, 0.6844, 0.8776], ["O", 0.3218, 0.3689, 0.5465], ["O", 0.7245, 0.8113, 0.7172], ["O", 0.4861, 0.5751, 0.9474], ["O", 0.9465, 0.8104, 0.7898], ["O", 0.1121, 0.4825, 0.7463], ["Y", 0.389, 0.9435, 0.6004], ["Ga", 0.794, 0.8477, 0.7697], ["O", 0.4568, 0.7339, 0.5812], ["Ga", 0.9124, 0.9533, 0.6737], ["O", 0.4247, 0.8409, 0.8488], ["Y", 0.496, 0.014, 0.9338], ["Ga", 0.7527, 0.3419, 0.8256], ["O", 0.2491, 0.3474, 0.8012], ["Ga", 0.5436, 0.1087, 0.5232], ["O", 0.9123, 0.5874, 0.6992], ["O", 0.0839, 0.4738, 0.8796], ["Ga", 0.6906, 0.1006, 0.608], ["Ga", 0.5443, 0.7324, 0.6324], ["O", 0.1507, 0.7593, 0.7258], ["O", 0.5513, 0.4839, 0.5743], ["Ga", 0.2868, 0.9406, 0.8508], ["O", 0.9035, 0.5511, 0.6081], ["Y", 0.5959, 0.3645, 0.6286], ["O", 0.0023, 0.4479, 0.4752], ["Ga", 0.2866, 0.4396, 0.7551], ["O", 0.1599, 0.5728, 0.5653], ["Y", 0.0501, 0.3523, 0.8214], ["O", 0.2381, 0.8687, 0.5619], ["Ga", 0.4754, 0.4007, 0.5298], ["O", 0.7175, 0.7761, 0.5724], ["O", 0.7012, 0.0351, 0.9587], ["O", 0.4898, 0.9984, 0.4834], ["Y", 0.2956, 0.6977, 0.5384], ["O", 0.3834, 0.0645, 0.8096], ["O", 0.1421, 0.2211, 0.8636], ["O", 0.6725, 0.2918, 0.8735], ["O", 0.1554, 0.9119, 0.8132], ["O", 0.3036, 0.95, 0.9686], ["O", 0.329, 0.0678, 0.8913], ["Ga", 0.8344, 0.71, 0.607], ["O", 0.7166, 0.0023, 0.7722], ["Ga", 0.0744, 0.614, 0.7125], ["O", 0.3759, 0.3677, 0.4466], ["Y", 0.0013, 0.8378, 0.8582], ["Ga", 0.0859, 0.8919, 0.759], ["O", 0.8693, 0.8765, 0.448], ["O", 0.3823, 0.3327, 0.6274], ["O", 0.8689, 0.8776, 0.9862], ["Y", 0.4729, 0.6784, 0.884], ["Y", 0.565, 0.9545, 0.8182], ["O", 0.9579, 0.2133, 0.9466], ["Ga", 0.7568, 0.6553, 0.6992], ["O", 0.5704, 0.1596, 0.6436], ["O", 0.029, 0.3588, 0.659], ["O", 0.9395, 0.007, 0.8842], ["O", 0.5896, 0.2744, 0.5219], ["Ga", 0.2713, 0.7292, 0.6791], ["O", 0.1806, 0.5908, 0.6655], ["Ga", 0.8941, 0.4637, 0.657], ["Y", 0.6021, 0.0037, 0.6967], ["Y", 0.9681, 0.1949, 0.6046], ["O", 0.7706, 0.4978, 0.5285], ["O", 0.546, 0.8986, 0.643], ["O", 0.1261, 0.6295, 0.4468], ["Y", 0.9482, 0.553, 0.922], ["O", 0.7831, 0.0514, 0.6577], ["O", 0.2783, 0.6561, 0.8912], ["Ga", 0.3624, 0.0252, 0.7534], ["O", 0.7558, 0.2569, 0.5918], ["Ga", 0.7584, 0.6235, 0.84], ["O", 0.455, 0.1277, 0.7207], ["O", 0.0152, 0.2535, 0.7538], ["Ga", 0.6572, 0.3965, 0.725], ["O", 0.3785, 0.5701, 0.7647], ["O", 0.4995, 0.5256, 0.4864], ["O", 0.1314, 0.1125, 0.9858], ["Ga", 0.7651, 0.3288, 0.5343], ["O", 0.9376, 0.0209, 0.5705], ["O", 0.7769, 0.4709, 0.9517], ["Y", 0.787, 0.1265, 0.9], ["O", 0.3589, 0.3654, 0.9869], ["O", 0.668, 0.0305, 0.5548], ["O", 0.9263, 0.8077, 0.6445], ["Ga", 0.096, 0.3332, 0.7132], ["Ga", 0.1998, 0.0185, 0.6733], ["O", 0.9478, 0.9746, 0.7308], ["O", 0.5176, 0.2208, 0.9534], ["O", 0.4771, 0.8954, 0.75], ["Ga", 0.3196, 0.2303, 0.5822], ["Y", 0.0197, 0.2415, 0.4917], ["O", 0.7144, 0.7443, 0.4818], ["Y", 0.3338, 0.2357, 0.8492], ["O", 0.4134, 0.107, 0.5615], ["O", 0.8458, 0.482, 0.8241], ["O", 0.4844, 0.8005, 0.9439], ["Y", 0.8235, 0.9048, 0.5271], ["O", 0.665, 0.5633, 0.7369], ["O", 0.8792, 0.2209, 0.8302], ["O", 0.1968, 0.5274, 0.9582], ["O", 0.3187, 0.1032, 0.6463], ["O", 0.1548, 0.2464, 0.5925], ["Y", 0.5113, 0.6935, 0.7476], ["Y", 0.2053, 0.4417, 0.6141], ["Y", 0.5717, 0.4093, 0.9176], ["Y", 0.0651, 0.8787, 0.5934], ["O", 0.9474, 0.3258, 0.5493], ["O", 0.3796, 0.4021, 0.888], ["Y", 0.8573, 0.148, 0.7664], ["Ga", 0.2417, 0.4931, 0.9007], ["O", 0.6226, 0.5573, 0.8668], ["Y", 0.1108, 0.0876, 0.9112], ["O", 0.81, 0.2621, 0.4787]]}, "definitions": "The barrier for holes is the channel's valence edge less the insulator's, and that for electrons is the insulator's conduction edge less the channel's. By our own rule, the glass's valence edge passes over one filled level for every 20 anions, which in oxides usually puts it 0.2 to 0.7 eV under the highest, and with nitrogen can put it further. Its conduction edge passes over up to as many empty levels that are spread over fewer than ten atoms.", "run_times": ["r²SCAN and HSE06 on the channel's crystal in our DFT code (8 atoms): 26 s on 16 vCPUs (Intel Xeon).", "melt, quench and vibrations of the glass with PET-MAD, 6 runs (110 atoms): 2,255 to 2,352 s each on 4 vCPUs (AMD EPYC).", "r²SCAN relaxation of the glass in our DFT code, 6 runs (110 atoms): 158 to 882 s each on 16 vCPUs (AMD EPYC, Intel Xeon).", "levels of the glass in our DFT code, once with HSE06 and twice with dielectric-dependent PBE0, 6 runs (110 atoms): 280 to 1,529 s each on 16 vCPUs (AMD EPYC, Intel Xeon).", "melt and quench of the insulator on the channel with PET-MAD, 10 runs (224 atoms): 629 to 1,837 s each on 16 vCPUs (AMD EPYC, Intel Xeon).", "r²SCAN relaxation of the stack in our DFT code, 10 runs (224 atoms): 100 to 300 s each on 16 vCPUs (AMD EPYC, Intel Xeon)."]}